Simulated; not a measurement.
{"film": "amorphous InGaZnO₄", "defect": "two H in an oxygen vacancy", "series": "Pairs of H in oxygen vacancies in amorphous InGaZnO₄, from site to site", "method": "Plane-wave PAW DFT in our DFT code, at the one k-point (¼, ¼, ¼) and at the film's own fixed lattice. r²SCAN found the structures, with the middle of a smooth cutoff at 330 eV in the searches and then at 540 eV. HSE06, DD-PBE0 and HISS are single points at those structures, at 510 eV. DD-PBE0 has 1/ε∞ = 0.276 of exact exchange, by the film's calculated ε∞, and HISS is a double range-separated hybrid. An even number of electrons was relaxed without spin, and then tested for a lower magnetic state in r²SCAN, but in the hybrids only at saddles with a narrow gap. \"HSE06, relaxed\" is no single point, but has each structure converged again in HSE06. At each charge DFT relaxed starting structures about the site, and for a full shell that stayed there a learned potential proposed more. The lowest form at the site was taken, which needn't be the lowest in the cell. Where hops were searched, it then settled, step by step, into any lower minimum that it reaches with its electrons kept, either over less than 0.2 eV or, if that minimum is no hop away, by a way no higher than its lowest hop. Values are for the settled form unless they say otherwise. At charge 0 only forms with both H on metals were searched, and others may lie lower. At +2, which was searched less widely, the pair is H₂, or one H on metal with a hydroxyl near it. A formation energy has the Fermi level at the conduction edge, counts O from ½O₂ and H from ½H₂ at rest, and has Kumagai and Oba's correction for a charge's images. A level (q/q′) is the Fermi level at which those charges tie. Levels are counted from the same method's conduction edge in the perfect cell, with its atoms at rest, so a negative one is in the gap and a positive one in the band. That edge is at Γ, from a 2×2×2 mesh. Electrons that spread over more than a quarter of the atoms are the band's, and give no value. Atoms' shares and charges, lengths and harmonic wavenumbers are r²SCAN's. A free energy adds the ideal gas and three modes for each atom that comes or goes, and no other change in the film's vibrations or edges. To see whether the glass itself had relaxed, each full shell's form was undone, with any missing O put back in the best of up to 25 holes. A form one hop away wasn't, and may include such a gain. It's the end of one of the lowest few hops, and others may end lower. In, Ga and Zn count as bonded to O within 2.65, 2.35 and 2.5 Å, and to H within 2.45, 2.2 and 2.25. A bond to O is broken or made if it passes that by 0.15 Å on both sides. Coordinates are in Å from the O, the vacant site, the H or the middle of two H.", "film's_making": "The film is modelled by 8 cubic, periodic and stoichiometric cells of 168 atoms, with no surface and no hydrogen of their own. A learned potential cooled each from a melt, at 10 K/ps from 1,900 to 700 K, at no pressure. r²SCAN relaxed the cells to zero pressure, though a cube keeps a shear stress of about 1 GPa, and aged them: it put a vacancy (neutral, and +2) or a proton at each O, or a hydride beside each metal atom, relaxed, undid that and relaxed again, and kept any form that was over 0.04 eV lower with no O–O or metal–metal bond. A wider search can still find lower ones. A sputtered or ALD film isn't made so, and its structure may differ.", "known_errors": "At 34 sites r²SCAN's search was repeated with twice the effort and another seed. Of their 60 forms, 49 kept their energy within 0.05 eV. Seven came out lower, by up to 0.4 eV (about 30% of r²SCAN's gap), and four higher, by up to 0.75. Forms in five compositions were relaxed again in cells eight times as large, in r²SCAN at the lower cutoff and with no new search. Some bare vacancies then gave their electrons to the band, and fell by 0.4 to 1.5 eV (30% of r²SCAN's gap or more), so the small cell can hold forms that a film wouldn't. They were all three neutral ones whose filled level lay within 0.3 eV of the conduction edge, three of 13 from there to 0.7, and seven of nine at +1 within 0.6, but none of 13 deeper forms. With electrons kept at the defect, 39 levels moved by 0.05 eV (root mean square; 4% of that gap), and 81 formation energies by 0.06, but 20 others, in which more than five atoms move over 0.5 Å, by 0.18 (15%). At the same structures, 16 r²SCAN levels differed in VASP by 0.04 eV, and 40 formation energies by 0.07 (root mean squares; 3 and 5% of the gap). From each method's conduction edge, 29 levels lay on average 0.57 eV higher in r²SCAN than in the RPA with G₀W₀'s edge, and 0.40 higher in HSE06 (19 and 14% of G₀W₀'s gap). DD-PBE0's and HISS's differed from the RPA's by 2 and 5% of it (root mean squares), though their gaps are 17% wider.", "lab_check": "We found no measured thermodynamic level or formation energy of this defect in an amorphous film, so those and their trends with composition are unchecked. HSE06's gap of amorphous InGaZnO₄ is 21% under measured ones, and DD-PBE0's and HISS's are 8 to 9% over.", "cell": {"atoms": "In24 Ga24 Zn24 O96", "side_Å": 12.96, "film's_density_g/cm³": 5.84}, "site": "cell 4, site 130 (Ga2Zn), an O that was chosen at random, apart from its cell's others", "that_O_in_the_perfect_film": {"its_metals_(and_how_many_O_each_has)": "Ga at 1.93 Å (4 O), Zn at 1.95 Å (5 O), Ga at 1.97 Å (5 O)", "Bader_charge_e": -1.31, "electron's_potential_energy_over_the_mean_at_O_eV": 0.62, "atoms_within_3.5_Å_xyz": "O 0.00 0.00 0.00; Ga -1.16 -1.03 -1.14; Zn 1.81 0.53 -0.50; Ga -1.32 0.34 1.42; O -2.49 -0.36 0.00; O -0.69 -2.71 -0.48; O -0.15 1.62 2.34; O 2.49 -0.08 1.47; O -1.42 2.67 -0.19; O -1.14 -0.54 -2.94; Ga 1.43 0.70 2.78; O 2.67 -1.32 -1.18; O 1.67 1.01 -2.58; O -1.69 -1.31 2.43; In 1.36 -2.99 -0.82; Zn -0.04 0.97 -3.33; Zn -1.64 -2.85 1.17"}, "cell's_gap_eV": {"r²SCAN": 1.54, "HSE06": 2.65, "DD-PBE0": 3.6, "HISS": 3.55, "HSE06, relaxed": 2.73}, "calculated_static_permittivity_in_the_correction": 13.1, "charges": [{"charge": "+2", "starting_structures": "31", "hydrogen_is": "one H on metal and a hydroxyl", "hydrogen": [{"nearest_O_Å": 2.578, "its_metals": "Zn at 1.72 Å (4 O), Ga at 1.77 Å (4 O)", "other_H_Å": 3.253, "Bader_charge_e": -0.47}, {"nearest_O_Å": 0.971, "next_O_Å": 2.03, "between_those_O_Å": 2.74, "nearest_O's_metals": "In at 2.19 Å (6 O), In at 2.21 Å (5 O), In at 2.30 Å (5 O)", "other_H_Å": 3.253, "Bader_charge_e": 0.57}], "from_the_chosen_site_Å": 2.32, "film's_change": {"furthest_move": "Ga by 0.50 Å"}, "H's_wavenumbers_cm⁻¹": [3631, 1541, 913, 746, 698, 678], "formation_energy_eV": {"r²SCAN": 2.05, "HSE06": 2.29, "DD-PBE0": 3.1, "HISS": 3.15, "HSE06, relaxed": 2.35}, "of_which_the_images'_correction_in_r²SCAN_eV": 0.45, "to_add_for_a_free_energy_eV": {"for its O, against 0.2 bar of O₂": {"100 °C": -0.38}, "for its H, against 0.05 bar of H₂": {"100 °C": 0.74}, "note": "Those two gases can't be in equilibrium together. In H₂, water sets a far lower potential for O, which wasn't calculated."}}, {"charge": "+1", "starting_structures": "2, of which 2 gave electrons to the conduction band", "no_form": "r²SCAN found none here, and the hybrids weren't tried."}, {"charge": "0", "starting_structures": "35", "hydrogen_is": "two H on metals", "hydrogen": [{"nearest_O_Å": 2.551, "its_metals": "Zn at 1.71 Å (4 O), Ga at 1.75 Å (4 O)", "other_H_Å": 2.651, "Bader_charge_e": -0.48}, {"nearest_O_Å": 2.494, "its_metals": "Zn at 1.63 Å (3 O), Ga at 1.68 Å (4 O)", "other_H_Å": 2.651, "Bader_charge_e": -0.45}], "from_the_chosen_site_Å": 1.69, "film's_change": {"furthest_move": "O by 0.54 Å", "move_over_0.5_Å": "3 O and 1 Ga", "bonds_broken": "1 Ga–O and 1 Zn–O"}, "atoms_within_3.5_Å_xyz": "H 0.31 -1.14 0.60; H -0.31 1.14 -0.60; Zn -0.17 0.09 -1.84; Zn 1.91 -0.55 0.66; O 1.72 -0.10 -1.38; Ga -1.15 -2.01 0.15; O -1.23 -1.54 -1.65; O -2.11 -1.03 1.40; Ga -1.40 2.41 -0.47; O -1.78 2.08 1.31; O -2.87 1.28 -1.04; O 3.02 1.04 1.14", "H's_wavenumbers_cm⁻¹": [1825, 1614, 1042, 749, 691, 635], "formation_energy_eV": {"r²SCAN": 3.15, "HSE06": 3.01, "DD-PBE0": 3.0, "HISS": 3.07, "HSE06, relaxed": 3.02}, "a_lower_form_one_hop_away": {"hop": "H moves among the metals", "barrier_in_r²SCAN_eV": 0.23, "formation_energy_eV": {"r²SCAN": 3.07, "HSE06": 2.89, "DD-PBE0": 2.88, "HISS": 2.92, "HSE06, relaxed": 2.9}}, "to_add_for_a_free_energy_eV": {"for its O, against 0.2 bar of O₂": {"100 °C": -0.38}, "for its H, against 0.05 bar of H₂": {"100 °C": 0.64}, "note": "Those two gases can't be in equilibrium together. In H₂, water sets a far lower potential for O, which wasn't calculated."}}], "level_(+2/0)_from_the_conduction_edge_eV": {"r²SCAN": 0.55, "HSE06": 0.36, "DD-PBE0": -0.05, "HISS": -0.04, "HSE06, relaxed": 0.33}, "that_level_with_the_lower_forms_one_hop_away_eV": {"r²SCAN": 0.51, "HSE06": 0.3, "DD-PBE0": -0.11, "HISS": -0.12, "HSE06, relaxed": 0.28}, "stable_charge_at_the_conduction_edge,_before_any_hop": {"r²SCAN": "+2", "HSE06": "+2", "DD-PBE0": "0", "HISS": "0", "HSE06, relaxed": "+2"}, "those_methods_agree_on_it": false, "formation_energy_of_this_site's_vacancy_with_no_H,_before_any_settling_elsewhere,_by_charge_eV": {"+2": {"r²SCAN": 2.13, "HSE06": 2.28, "DD-PBE0": 3.09, "HISS": 3.11, "HSE06, relaxed": 2.33}, "0": {"r²SCAN": 3.6, "HSE06": 3.41, "DD-PBE0": 3.46, "HISS": 3.73, "HSE06, relaxed": 3.41}}, "energy_of_filling_it_from_H₂,_for_each_H,_with_electrons_at_the_conduction_edge_eV": {"from charge 0 to 0": {"r²SCAN": -0.22, "HSE06": -0.2, "DD-PBE0": -0.23, "HISS": -0.33, "HSE06, relaxed": -0.2}, "from charge +2 to 0": {"r²SCAN": 0.51, "HSE06": 0.37, "DD-PBE0": -0.05, "HISS": -0.02, "HSE06, relaxed": 0.34}}, "note_on_the_runs": "A run of rough relaxations has up to four, with the time of all and the steps of the longest.", "run_times": ["rough r²SCAN relaxations of a search, in our DFT code, 11 runs (168 to 169 atoms): 55 to 645 s each on 4 vCPUs (AMD EPYC, Intel Xeon).", "relaxations with a learned potential, and not DFT, 2 runs (169 atoms): 5 to 6 s each on one shared H100.", "rough r²SCAN relaxations of a search, in our DFT code, 18 runs (168 to 169 atoms): 48 to 492 s each on 8 vCPUs (AMD EPYC, Intel Xeon).", "r²SCAN relaxation and single point, in our DFT code, 2 runs (169 atoms): 213 to 253 s each on 8 vCPUs (AMD EPYC).", "single points in HSE06, DD-PBE0, HISS, with the search for lower states, in our DFT code, 3 runs (168 to 169 atoms): 37 to 51 s each on one H200.", "HSE06 relaxation and single point, in our DFT code, 3 runs (168 to 169 atoms): 25 to 32 s each on one H200.", "r²SCAN force constants by finite differences, in our DFT code, 3 runs (168 to 169 atoms): 215 to 532 s each on 8 vCPUs (AMD EPYC).", "the molecule O₂ in each method, in our DFT code (2 atoms): 231 s on 8 vCPUs (AMD EPYC).", "the molecule H₂ in each method, in our DFT code (2 atoms): 114 s on 8 vCPUs (AMD EPYC).", "r²SCAN relaxation and single point, in our DFT code (168 atoms): 13 s on one H200.", "single points in r²SCAN, HSE06, DD-PBE0, HISS, with the search for lower states, in our DFT code (168 atoms): 118 s on one H200.", "single points in HSE06, with the search for lower states, in our DFT code (168 atoms): 38 s on one H200."]}